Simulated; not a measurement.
{"material": "amorphous Ti₅₆Si₂₁Zr₁₇Ge₆ oxide", "family": "optical oxide films and glasses", "design": {"base": "Ti", "second": "Ge", "second_percent": 6, "third": "Si", "third_percent": 21, "fourth": "Zr", "fourth_percent": 17}, "nominal_atomic_percent": {"Ge": 2.0, "O": 66.67, "Si": 7.0, "Ti": 18.67, "Zr": 5.67}, "method": "One cell of this glass, which learned potentials quenched from the melt and DFT then relaxed. One cell's values scatter about the glass's. Springs kept the hot anions from pairing. So fast a quench leaves more disorder than a real glass has, and the composition may really crystallise or unmix. VASP then calculated the cells in r²SCAN+rVV10 at one k-point, without spin. A cell counts as relaxed if no force is over 0.15 eV/Å. A learned potential proposes how the ions follow a strain or a field, and directions in which it slides are pinned. That can leave one cell's modulus a fifth too high. The moduli are Voigt's averages, an upper bound. Neighbours are counted within 1.32 times the cation's usual distance to its three nearest anions, and their means are over the cations. The mean bond length averages each kind of bond's median. The formation energy is from the elements' crystals and molecules, whose runs had their own cutoff and k-meshes, with no correction. The electrons' responses are plain r²SCAN's. The spectrum is of independent electrons on a finer mesh, with the empty bands raised by HSE06's shift. Tauc's line is fitted where α is 30,000 to 200,000 per cm, and no gap is given where it ends well below the cells' lowest transitions. The index is at 633 nm, from ε∞ in a finite field, with that spectrum's dispersion.", "check_against_measurements": {"summary": "Against measurements on dense films and bulk glasses of oxides and oxynitrides, this method's mean error, and its root-mean-square error in a change, were: density 1% low and 5% (45 cases); Young's modulus 18% low and 21% (29 cases); index 1% high and 3% (34 cases); dielectric constant κ 3% low and 37% (76 cases); Tauc gap 13% low and 23% (31 cases, and 1 with no value). Over amorphous materials of all sorts, they were 1% high and 2% for 50 bond lengths, and 1% high and 13% for 53 coordination numbers. No formation energy or thermal conductivity was compared.", "properties": {"density": {"bar": "met", "least_change_taken_as_resolved": "12%"}, "Young's modulus": {"bar": "missed, with an error in a change of 21% (23% among films), against a bar of 11% and 64% for predicting no change", "least_change_taken_as_resolved": "26%"}, "refractive index": {"bar": "missed, with an error in a change of 4.1% among films, against a bar of 3.5% and 19% for predicting no change", "least_change_taken_as_resolved": "7%"}, "dielectric constant κ": {"bar": "missed, with an error in a change of 37% (45% among films), against a bar of 15% and 90% for predicting no change", "least_change_taken_as_resolved": "57%"}, "Tauc gap": {"bar": "missed, with an error in a change of 23%, against a bar of 9% and 39% for predicting no change", "least_change_taken_as_resolved": "26%"}, "mean bond length": {"bar": "missed, with an error in a change of 2.7% among films, against a bar of 2% and 22% for predicting no change", "least_change_taken_as_resolved": "4%"}, "mean coordination number": {"bar": "missed, with an error in a change of 13% (15% among films), against a bar of 10% and 69% for predicting no change", "least_change_taken_as_resolved": "17%"}}}, "atoms_in_the_cell": {"Ge": 2, "O": 66, "Si": 7, "Ti": 19, "Zr": 5}, "density_g_per_cm3": 3.905, "youngs_modulus_gpa": 102.879, "mean_coordination": 5.273, "mean_bond_length_angstrom": 1.923, "formation_energy_ev_per_atom": -3.151, "bulk_modulus_gpa": 56.844, "shear_modulus_gpa": 42.925, "failures": [], "structure_from_the_learned_potential": {"cubic_cell_side_angstrom": 10.569, "positions_angstrom": {"Ge": [[4.835, 9.429, 6.785], [4.249, 7.11, 0.021]], "O": [[5.486, 3.489, 3.168], [2.728, 6.384, 3.585], [8.805, 6.292, 1.785], [9.682, 4.325, 0.198], [7.563, 8.868, 0.958], [8.501, 1.16, 7.797], [1.433, 5.011, 1.517], [0.723, 10.394, 2.237], [3.762, 1.897, 4.21], [4.247, 4.39, 5.403], [7.4, 6.711, 7.16], [4.67, 3.936, 8.742], [2.658, 3.839, 10.111], [6.552, 7.728, 9.284], [4.268, 9.674, 8.403], [3.2, 1.396, 1.975], [7.805, 3.53, 4.52], [0.991, 6.17, 9.533], [6.221, 5.99, 4.422], [6.562, 2.322, 8.983], [2.304, 4.804, 7.367], [9.202, 9.074, 8.333], [5.063, 5.7, 0.612], [3.1, 9.068, 3.199], [8.316, 0.994, 2.129], [9.124, 9.041, 2.974], [9.438, 3.92, 2.791], [3.681, 6.832, 8.959], [0.459, 5.695, 4.758], [0.7, 3.269, 8.777], [6.847, 9.544, 6.534], [5.156, 0.338, 5.758], [8.919, 1.275, 10.266], [6.439, 3.579, 6.57], [0.747, 7.562, 2.195], [8.222, 0.525, 5.094], [3.058, 1.438, 9.27], [0.972, 8.49, 4.786], [0.104, 6.959, 7.315], [1.931, 2.091, 6.787], [6.627, 9.245, 4.006], [9.952, 3.509, 6.096], [4.28, 2.17, 7.18], [7.297, 4.096, 1.163], [6.821, 10.358, 9.507], [8.741, 6.173, 5.005], [2.545, 9.871, 0.231], [10.127, 1.628, 3.868], [5.723, 0.334, 1.58], [6.423, 1.155, 3.788], [1.683, 0.561, 4.586], [1.635, 3.581, 4.061], [4.84, 2.757, 0.74], [10.303, 8.95, 0.178], [8.935, 6.761, 9.464], [4.892, 8.004, 5.759], [3.064, 9.742, 6.102], [9.065, 8.645, 5.554], [2.515, 6.951, 6.171], [5.007, 8.65, 0.376], [2.84, 7.277, 1.091], [0.694, 0.456, 9.141], [1.031, 2.024, 0.862], [6.943, 5.094, 9.252], [10.41, 0.174, 6.409], [1.617, 8.524, 8.553]], "Si": [[7.674, 1.145, 9.221], [1.926, 6.372, 2.162], [6.618, 10.56, 5.022], [5.593, 3.003, 7.769], [6.474, 8.975, 10.289], [7.484, 6.511, 8.744], [8.778, 4.675, 1.489]], "Ti": [[0.826, 4.504, 10.293], [9.517, 4.532, 4.641], [5.956, 4.264, 4.808], [3.074, 2.228, 0.303], [2.857, 3.191, 8.2], [10.34, 7.184, 5.592], [10.331, 7.86, 9.097], [2.16, 6.623, 8.007], [1.972, 9.113, 1.819], [10.56, 0.595, 0.199], [3.22, 1.127, 5.669], [5.91, 4.252, 10.535], [7.118, 10.21, 2.333], [8.776, 10.018, 6.932], [2.511, 10.072, 9.047], [4.968, 1.898, 2.584], [8.345, 2.004, 3.663], [9.379, 8.008, 1.584], [2.882, 8.292, 4.892]], "Zr": [[10.347, 10.171, 4.387], [2.457, 5.001, 5.19], [10.515, 2.112, 7.356], [1.552, 1.92, 3.11], [7.042, 7.476, 5.378]]}}, "structure_relaxed_by_dft": {"cubic_cell_side_angstrom": 10.553, "positions_angstrom": {"Ge": [[4.743, 9.365, 6.762], [4.241, 7.075, 0.012]], "O": [[5.531, 3.556, 3.116], [2.752, 6.4, 3.581], [8.799, 6.238, 1.855], [9.68, 4.329, 0.181], [7.523, 8.861, 0.972], [8.511, 1.125, 7.797], [1.473, 4.937, 1.557], [0.656, 10.454, 2.171], [3.979, 1.95, 4.322], [4.305, 4.539, 5.392], [7.407, 6.663, 7.156], [4.69, 3.933, 8.728], [2.706, 3.835, 10.109], [6.545, 7.671, 9.286], [4.192, 9.632, 8.382], [3.057, 1.749, 2.107], [7.839, 3.614, 4.414], [1.013, 6.111, 9.524], [6.303, 6.014, 4.349], [6.558, 2.304, 8.943], [2.318, 4.785, 7.353], [9.171, 9.038, 8.335], [5.082, 5.676, 0.613], [3.056, 9.079, 3.145], [8.229, 0.983, 2.169], [9.135, 8.992, 2.986], [9.609, 3.852, 2.753], [3.691, 6.79, 8.927], [0.505, 5.695, 4.67], [0.729, 3.26, 8.759], [6.836, 9.469, 6.535], [5.118, 0.291, 5.795], [8.864, 1.226, 10.278], [6.471, 3.548, 6.515], [0.729, 7.515, 2.171], [8.161, 0.531, 5.174], [3.048, 1.443, 9.255], [1.0, 8.488, 4.706], [0.109, 6.941, 7.325], [1.923, 2.057, 6.779], [6.619, 9.233, 4.01], [9.954, 3.529, 6.114], [4.275, 2.205, 7.147], [7.335, 4.05, 1.202], [6.774, 10.327, 9.49], [8.81, 6.179, 5.027], [2.505, 9.954, 0.271], [10.004, 1.614, 3.967], [5.567, 0.334, 1.688], [6.394, 1.168, 3.861], [1.701, 0.698, 4.402], [1.672, 3.516, 4.149], [4.898, 2.708, 0.701], [10.302, 8.921, 0.197], [8.934, 6.735, 9.495], [4.855, 7.949, 5.71], [3.009, 9.696, 6.01], [9.102, 8.62, 5.547], [2.416, 6.959, 6.15], [4.978, 8.634, 0.356], [2.819, 7.259, 1.067], [0.661, 0.453, 9.077], [0.903, 2.089, 0.758], [6.974, 5.037, 9.241], [10.415, 0.156, 6.373], [1.617, 8.498, 8.606]], "Si": [[7.648, 1.117, 9.199], [1.928, 6.343, 2.153], [6.578, 10.521, 5.074], [5.607, 3.009, 7.729], [6.452, 8.935, 10.264], [7.499, 6.468, 8.744], [8.822, 4.629, 1.513]], "Ti": [[0.845, 4.436, 10.269], [9.558, 4.513, 4.645], [5.978, 4.306, 4.769], [3.154, 2.259, 0.324], [2.899, 3.159, 8.19], [10.419, 7.172, 5.572], [10.315, 7.847, 9.082], [2.142, 6.588, 8.01], [1.896, 9.111, 1.794], [10.523, 0.567, 0.176], [3.146, 1.111, 5.574], [5.952, 4.224, 10.542], [7.014, 10.189, 2.34], [8.774, 9.977, 6.902], [2.471, 10.091, 9.047], [4.913, 1.958, 2.683], [8.221, 1.963, 3.728], [9.345, 7.969, 1.591], [2.936, 8.207, 4.811]], "Zr": [[10.378, 10.147, 4.358], [2.464, 4.98, 5.216], [10.524, 2.082, 7.351], [1.172, 2.134, 2.914], [7.109, 7.459, 5.375]]}}, "run_times": ["melt and quench on the learned potential PET-MAD-S 1.6 (with VASP's single points, to correct its pressure), 6 runs (99 to 102 atoms): 6,734 to 10,673 s each on 4 vCPUs (AMD EPYC).", "r²SCAN+rVV10 relaxation in VASP, 6 runs (99 to 102 atoms): 1,105 to 4,329 s each on 16 vCPUs (AMD EPYC, Intel Xeon).", "r²SCAN response to a field in VASP, 4 runs (99 to 102 atoms): 1,321 to 2,678 s each on 16 vCPUs (AMD EPYC).", "r²SCAN+rVV10 force constants in VASP, 4 runs (99 to 102 atoms): 1,000 to 1,844 s each on 16 vCPUs (AMD EPYC, Intel Xeon).", "r²SCAN+rVV10 elastic constants in VASP, 6 runs (99 to 102 atoms): 1,814 to 4,927 s each on 16 vCPUs (AMD EPYC, Intel Xeon).", "HSE06 levels in VASP, 4 runs (99 to 102 atoms): 163 to 270 s each on 16 vCPUs (AMD EPYC, Intel Xeon).", "r²SCAN optical spectrum in VASP, 4 runs (99 to 102 atoms): 559 to 922 s each on 16 vCPUs (AMD EPYC)."]}